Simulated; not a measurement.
{"formula": "Tl4PbBr6", "space_group": "R-3c", "property": "Bader charges", "method": {"name": "r²SCAN+rVV10, with Bader's analysis of the density", "program": "our DFT code", "known_error": "In our tests on over 100 crystals, our DFT code's and VASP's mean charges of an element differed by 0.01 e in the median, and by about 0.3 e at most, in perchlorates, where our DFT code's match a calculation with all the electrons."}, "notes": ["A Bader charge is not an oxidation state: in a salt it's usually smaller, and in an alloy it also counts how the atoms share the space.", "Our own script averages the atoms' charges, and gives any maximum of the density on a bond between two like atoms of a non-metal or metalloid to those atoms.", "The values leave out spin–orbit coupling.", "The remaining notes are on the crystal's structure and ground state.", "Without spin–orbit coupling, the gap in r²SCAN+rVV10 of a halide of Tl or Pb is typically about 10% too narrow.", "With spin–orbit coupling a gap in r²SCAN+rVV10 is usually too narrow, so it needn't be nearer the real one than the gap without."], "caution": "The crystal's structure or ground state is in some doubt; see the notes after the results.", "values": {"mean_charges_e": {"Tl": 0.69, "Pb": 1.14, "Br": -0.65}, "mean_basin_volumes_Å3": {"Tl": 32.5, "Pb": 23.4, "Br": 36.8}}, "structure": {"cell": {"a": 12.847, "c": 15.816}, "sites": [["Tl", "6a", 0, 0, 0.25], ["Tl", "18e", 0.3828, 0, 0.25], ["Pb", "6b", 0, 0, 0], ["Br", "36f", 0.0356, 0.2049, 0.39]], "relaxed_in": "r²SCAN+rVV10", "starting_structure": "a calculated one from the Alexandria database"}, "ground_state": {"method": "r²SCAN+rVV10", "program": "our DFT code", "energy_above_hull_meV_per_atom": 29, "magnetic_order": "none"}, "notes_on_the_results": {"notes": ["The remaining notes are on the crystal's structure and ground state.", "Another structure of this formula, one built by analogy in space group Pbam, lies 16 meV per atom below the crystal."]}, "run_times": {"this_property": ["Our DFT code, r²SCAN+rVV10 single point with Bader charges (22 atoms, 54 k-points): 19 s on 16 vCPUs (Intel Xeon)."]}}